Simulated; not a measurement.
{"formula": "NbCr3Ga2C2", "space_group": "P3m1", "property": "magnetocrystalline anisotropy and orbital moments", "method": {"name": "r²SCAN with spin–orbit coupling, in the projected form, by second variation, summed by tetrahedra", "program": "dft", "known_error": "On 20 ferromagnetic metals in our tests, given their measured structures and orders, it had the measured easy direction for 16 and the anisotropy constant within a factor of two for 10, but another order can reverse its sign. r²SCAN has no unique form for spins that can tilt. On 60 random magnets with small cells, in the DFT code but with smearing, older PAW data and coarser k-meshes, the spin–orbit part in its multicollinear form, which we trust less, differed from the projected form's by a median of 21%, and had the other sign for 6. In the projected form, second variation came within 10% of self-consistent runs for 56 of the 58 of those that had both."}, "notes": ["The anisotropy is for 0 K, and includes the dipolar energy. We haven't tested the orbital moments against measurements.", "The remaining notes are on the crystal's structure and ground state.", "r²SCAN puts the magnetic metals Cr, Fe and Co too low in energy beside many of their compounds, so one that has been made can seem unstable, most of all where that element is among its competing phases.", "r²SCAN can give a metal moments that are too large, or that the real one lacks, and can choose the wrong order."], "caution": "Some of these results are doubtful; see the notes after them.", "structure": {"cell": {"a": 3.011, "c": 12.846}, "sites": [["Nb", "1a", 0, 0, 0], ["Cr", "1a", 0, 0, 0.3383], ["Cr", "1b", "1/3", "2/3", 0.4969], ["Cr", "1b", "1/3", "2/3", 0.8203], ["Ga", "1a", 0, 0, 0.6589], ["Ga", "1b", "1/3", "2/3", 0.174], ["C", "1c", "2/3", "1/3", 0.4175], ["C", "1c", "2/3", "1/3", 0.8942]], "relaxed_in": "r²SCAN", "starting_structure": "a calculated one from the Open Quantum Materials Database"}, "values": {"anisotropy_constant_MJ_per_m3": -0.4, "anisotropy_energy_meV_per_magnetic_atom": -0.084, "easy_plane_at_right_angles_to": "c", "direction_is_clear_of_the_k_point_error": true, "spin_magnetisation_T": 0.17, "orbital_moments_μB": {"spins along c": {"Nb": -0.007, "Cr1": -0.012, "Cr2": -0.01}, "spins along a": {"Nb": -0.011, "Cr1": -0.016, "Cr2": -0.015}}}, "ground_state": {"method": "r²SCAN", "program": "dft", "energy_above_hull_meV_per_atom": 37, "magnetic_order": "ferrimagnetic", "kind_of_order_is_decided_in_this_method": false}, "notes_on_the_results": {"notes": ["In the calculated order, spins are opposed in all of the Cr1–Cr2 pairs at 2.68 Å and in none of the Cr1–Cr1 pairs at 3.01 Å. An element's sites are numbered as they come in the structure. The real crystal's pattern can be another.", "Spin–orbit coupling is added to the collinear state by second variation. In r²SCAN the spin moments within atomic spheres are Nb −0.09, Cr1 −2.08, Cr2 1.92, Cr3 1.73, Ga1 −0.09, Ga2 0.04, C2 −0.11 μB.", "The spins lie in the plane at right angles to c. Along c they cost 0.084 meV per magnetic atom more, so K = −0.40 MJ/m³, to within about 0.03 from the k-points and how they are summed.", "In meV per magnetic atom, the energy along a less that along c is made of −0.022 from spin–orbit coupling in second variation with smearing, +0.009 from removing the smearing and −0.072 from the dipolar fields between the atoms (without a sample's shape). Half the change in each element's spin–orbit energy is Nb −0.042, Cr +0.029, Ga −0.006, C +0.000. That splits what two elements cause together equally between them, and would add up to the first part if second order were exact.", "Orbital moments are means over a site's atoms, projected on orthogonalised (Löwdin) atomic orbitals, in second variation, and positive where parallel to the atom's spin.", "The anisotropy field 2|K|/M would be 6.0 T, but no field, magnetic hardness or energy product is given as a value where μ₀M is under 0.2 T.", "The elements' parts nearly cancel, so second variation may be far off a self-consistent result.", "The dipolar part is summed over the spin density of the run without spin–orbit coupling. It leaves out each atom's field on itself, taking an atom to be all the points that lie nearest to it. With touching spheres as the atoms, it would be −0.067 meV per magnetic atom, in place of −0.072.", "In its projected form, r²SCAN sees the spin density only along the direction that is being tested, so a tilt of the spins away from that direction has no exchange field.", "The finest k-mesh has 3,456 points. The directions' energies are summed on it by tetrahedra, which have no smearing but converge more slowly with the k-mesh. The density, the spin and orbital moments and the elements' shares have a Gaussian smearing of 0.1 eV. The PAW data and the cutoff, of 528 eV, are the defaults of the DFT code.", "The remaining notes are on the crystal's structure and ground state.", "The magnetic order is undecided, since the lowest states are too close to rank with confidence."]}, "run_times": {"this_property": ["r²SCAN single point (8 atoms, 432 k-points, spin-polarised): 27 s on 4 vCPUs (Intel Xeon).", "NumPy and SciPy, dipolar sum over the spin density: 4 s on 4 vCPUs (Intel Xeon).", "r²SCAN single point with force-theorem magnetic anisotropy, continued from the converged state (8 atoms, 432 k-points, 3,456-point k-mesh for the non-self-consistent bands, spin-polarised): 3.8 min on 4 vCPUs (Intel Xeon).", "Together these used 17 vCPU-minutes."]}}